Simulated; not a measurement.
{"formula": "Hf3Ru2Cu", "space_group": "P4/mmm", "property": "Bader charges", "method": {"name": "r²SCAN, with Bader's analysis of the density", "program": "our DFT code", "known_error": "In our tests on over 100 crystals, our DFT code's and VASP's mean charges of an element differed by 0.01 e in the median, and by about 0.3 e at most, in perchlorates, where our DFT code's match a calculation with all the electrons."}, "notes": ["Sites are numbered by element in the order of the structure's list, and are given only where an element's atoms differ by 0.05 e or more.", "A Bader charge is not an oxidation state: in a salt it's usually smaller, and in an alloy it also counts how the atoms share the space.", "Our own script averages the atoms' charges, and gives any maximum of the density on a bond between two like atoms of a non-metal or metalloid to those atoms.", "Electrons between the atoms, as in an electride, count as an atom's unless the density has a maximum there.", "The values leave out spin–orbit coupling."], "values": {"mean_charges_e": {"Hf": 1.51, "Ru": -1.65, "Cu": -1.22}, "charges_of_unlike_sites_e": {"Hf1": 1.56, "Hf2": 1.49}, "mean_basin_volumes_Å3": {"Hf": 13.6, "Ru": 21.2, "Cu": 17.9}}, "structure": {"cell": {"a": 3.211, "c": 9.794}, "sites": [["Hf", "1a", 0, 0, 0], ["Hf", "2g", 0, 0, 0.3324], ["Ru", "2h", 0.5, 0.5, 0.1672], ["Cu", "1d", 0.5, 0.5, 0.5]], "relaxed_in": "r²SCAN", "starting_structure": "a calculated one from the Alexandria database"}, "ground_state": {"method": "r²SCAN", "program": "our DFT code", "energy_above_hull_meV_per_atom": 34, "magnetic_order": "none"}, "run_times": {"this_property": ["Our DFT code, r²SCAN single point with Bader charges (6 atoms, 864 k-points): 21 s on 4 vCPUs (AMD EPYC)."]}}